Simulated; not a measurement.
{"property": "capture of carriers at a defect's level", "host": "α-Al₂O₃", "formula": "Al2O3", "space_group": "R-3c", "defect": "C on a site of Al next to Hf on a site of Al", "symbol": "C_Al–Hf_Al", "level": "(+1/0)", "method": "Every value is calculated by DFT, and not measured, in our plane-wave PAW DFT code. Each is under its method's name: the screened hybrid HSE06; DD-r²SCAN, which is r²SCAN with a share of 1/ε∞ = 0.322 of unscreened exact exchange; the middle-range hybrid HISS; or plain r²SCAN, whose gap is too narrow. The cell has 190 sites, on r²SCAN's lattice, with one mean-value k-point and smooth cutoffs centred on 510 eV (HSE06 and HISS) and 540 eV (DD-r²SCAN and r²SCAN). Each charge's start came from a search of many sites, shapes and spins in r²SCAN and HSE06, on an earlier build. HSE06 relaxed those starts. To find two states that a downhill path joins, one charge's structure is then given the other charge and relaxed. Each method relaxed both states at those spins, and followed each along the line through the minima, with closed shells kept unpolarised. Lower electronic states were searched for at both minima's structures, and not at the other points. The points take a looser SCF tolerance than the default, which moved a test's energy by under 0.2 meV. Where the carrier leaves its orbital on the defect, the difference of the two curves is extended as a straight line. Levels have Kumagai and Oba's correction (Phys. Rev. B 89, 195205), and count from that method's own band edges. The ions beyond the cell are added, as a second vibration that a point charge displaces, to the relaxation energies, Huang–Rhys factors, light, barriers and cross-sections. Cross-sections follow Alkauskas, Yan and Van de Walle (Phys. Rev. B 90, 075202), on each method's anharmonic curves. All take HSE06's electron–phonon coupling with the bands within 26 meV of the edge, uncorrected for the cell's charge, and a point charge's Sommerfeld factor at HSE06's harmonic mean mass. That analysis is by our own code. There is no spin–orbit coupling, dispersion term, vibrational entropy or narrowing of the gap by vibrations.", "lab_check": {"result": "This kind missed most of the marks that were set before it was compared with measurements. Only its levels passed. The figures are HSE06's, mostly for Si, Ge and GaN, and no gate oxide or silicon nitride was checked.", "levels": "Passed in HSE06 and DD-r²SCAN, and missed in the other two. 55 of 57 were found, and missed by 0.13 eV on average (10% of the gap), and by up to 0.67. DD-r²SCAN's missed by 0.13, HISS's by 0.18 and r²SCAN's by 0.28. Differences within a host missed by 0.14 eV, which is 90% of their mean size, though those over 0.2 eV had the right sign in 93% of pairs. The only three in oxides (Ga₂O₃ and ZnO) were all about 0.4 eV too shallow (34 to 71% of their depth). HSE06's gaps of GaN and AlN are 8% too narrow, and the other hybrids' 5 to 16% too wide. Oxides' gaps may be further off.", "relaxation_energies": "Missed. 20 were too large by 0.17 eV on average (53% of the measured mean), as an offset and not a factor, and the other hybrids' were larger still. In GaN about 0.07 eV of that comes from how the measured ones are defined. Changes within a host were good to 28%, and those over 0.1 eV had the right sign in 96% of pairs. Ten phonon energies were 37% too low, largely as they leave out the ions beyond the cell.", "light": "Missed. All 16 energies were too low, by 0.45 eV on average (17%; DD-r²SCAN's missed by 12% and HISS's by 11%) and by up to 1.3 in ZnO, though changes over 0.2 eV within a host all had the right sign. Ten widths in GaN were within 11% on average, but their order was unreliable.", "cross_sections": "Missed badly. 30 of 44 got a value. The 16 that release under three times their relaxation energy were off by a median factor of 10, and by up to 10⁵. The other 14 were off by a median factor of about 6,000, and by up to 10¹⁰ or more, nearly all too low, as were all 7 at attractive centres.", "barriers": "Missed. The cross-sections' own had a value for only 11, which missed by 0.02 eV on average, or as much as their size. Of the 16 classical barriers on the curves, 8 were under 0.1 eV, and the rest were 0.12 to 2.3 eV. So a high barrier or a small cross-section here doesn't show that the real capture is slow."}, "known_error": "A random sample, of 69 levels of 25 defects, was repeated in HSE06 in a cell about twice as large, at one k-point. In gaps over 2 eV the levels moved by 0.3% of the gap on average, the relaxation energies by 1.5% of their mean and the barriers by 5% of theirs. In narrower gaps those were 1.3%, 7% and 27%, the last mostly in a few cases. Cross-sections typically moved under twofold, but at worst by over 10⁵ (in Ge). By the later, fuller set of those repeats, about one in nine distances between the minima, and one in seven Huang–Rhys factors, moved by 10% or more. Searching 26 crossings in all coordinates changed their barriers by about 20% of their mean, and lowered 5 by over 0.1 eV. In a small cell, VASP's HSE06 repeated 172 sums of the two relaxation energies to 0.3% of their mean in the wider gaps, and to 0.5% in the narrower. In one more it ended in another electronic state, and was 55% higher. A barrier that rests on an extended curve is rough. Searching 61 defects again, with three times the random moves, found a lower state at 7 of their 183 stable charges (4%).", "definitions": "Q is the mass-weighted distance along the straight line from the higher charge's minimum (x = 0) to the lower's (x = 1). A charge's relaxation energy is its energy at the other's structure above its own minimum. Its phonon energy is from the cell's curvature along Q about that minimum, and its Huang–Rhys factor counts the phonons in its relaxation. A barrier on the curves is the least classical energy at which the two states meet, with the carrier at its band's edge. Tunnelling or a crossing off the line can make a real activation energy far lower, and a repulsive centre's field adds to it. Marcus's is (released − λ)²/4λ, for the mean relaxation energy λ, where the two are within twofold. A capture is inverted if it releases more than the final charge's relaxation energy. Light's energies are vertical ones, between the level and that band's edge. They're given where they lie in the gap and both charges keep the carrier on the defect, and don't show that it glows. A width is at half height, for a Gaussian. It takes one vibration along the line for all those in the cell, and so is narrower than they would give wherever soft and stiff ones both take part. A cross-section is for direct capture by many phonons alone, into one final structure, and is the coefficient over √(3kT/m), with the density-of-states mass. It leaves out capture through excited or hydrogen-like states, other vibrations, Auger capture and light, so a real one can be far larger. The carrier is taken to be in its band, though many oxides trap holes by themselves. A host's atom between the sites, with an empty site beside it, has sometimes just swung aside by about 1 Å, with its bonds whole. A small v is a vacancy.", "notes_with_values_in_HSE06_unless_they_name_another_method": ["Some of these results are doubtful; see the notes after them."], "band_gap_eV": {"HSE06": 8.11, "DD-r²SCAN": 10.15, "HISS": 9.45, "r²SCAN": 7.15}, "level_above_valence_band_eV": {"HSE06": 4.53, "DD-r²SCAN": 5.79, "HISS": 5.33, "r²SCAN": 3.69}, "distance_between_the_minima_u½Å": {"HSE06": 4.94, "DD-r²SCAN": 5.08, "HISS": 5.11, "r²SCAN": 4.86}, "longest_move_of_an_atom_Å": {"HSE06": 0.33, "DD-r²SCAN": 0.34, "HISS": 0.34, "r²SCAN": 0.33}, "part_of_each_relaxation_energy_from_ions_beyond_the_cell_eV": 0.39, "states": [{"charge": 1, "net_spin_μB": 1, "structure_in_HSE06": "One C lies 0.66 Å from a 6-fold site of Al, with 3 O at 1.39 Å. One Hf lies on a 6-fold site of Al, with 6 O at 2.00 to 2.08 Å. Those two atoms are 3.09 Å apart.", "relaxation_energy_eV": {"HSE06": 2.52, "DD-r²SCAN": 2.77, "HISS": 2.75, "r²SCAN": 2.42}, "phonon_energy_meV": {"HSE06": 26, "DD-r²SCAN": 26, "HISS": 26, "r²SCAN": 26}, "Huang_Rhys_factor": {"HSE06": 87.0, "DD-r²SCAN": 94.0, "HISS": 95.0, "r²SCAN": 82.0}}, {"charge": 0, "net_spin_μB": 0, "structure_in_HSE06": "One C lies 0.34 Å from a 6-fold site of Al, with 3 O at 1.50 Å and 1 Hf at 2.43 Å. One Hf lies 0.56 Å from a 6-fold site of Al, with 6 O at 1.96 to 2.23 Å and 1 C at 2.43 Å. Those two atoms are 2.43 Å apart.", "relaxation_energy_eV": {"HSE06": 2.67, "DD-r²SCAN": 2.84, "HISS": 2.81, "r²SCAN": 2.65}, "phonon_energy_meV": {"HSE06": 35, "DD-r²SCAN": 35, "HISS": 35, "r²SCAN": 35}, "Huang_Rhys_factor": {"HSE06": 69.0, "DD-r²SCAN": 73.0, "HISS": 73.0, "r²SCAN": 68.0}}], "electron_capture": {"reaction": "C_Al–Hf_Al(+1) + e⁻ → C_Al–Hf_Al(0)", "centre": "attractive", "energy_released_eV": {"HSE06": 3.58, "DD-r²SCAN": 4.36, "HISS": 4.11, "r²SCAN": 3.46}, "Marcus's_barrier_eV": {"HSE06": 0.09, "DD-r²SCAN": 0.22, "HISS": 0.16, "r²SCAN": 0.09}, "emitted_light_eV": {"HSE06": 0.92, "DD-r²SCAN": 1.52, "HISS": 1.3, "r²SCAN": 0.82}, "its_width_at_0_K_eV": {"HSE06": 0.68, "DD-r²SCAN": 0.7, "HISS": 0.69}, "absorbed_light_that_frees_the_carrier_eV": {"HSE06": 6.1, "DD-r²SCAN": 7.13, "HISS": 6.87, "r²SCAN": 5.89}, "doubts_on_the_cross_section": "With the coupling at C_Al–Hf_Al(+1) instead, HSE06 gives 6.3e-16 cm².", "direct_multiphonon_cross_section_at_300_K_cm²": {"HSE06": 2e-14, "DD-r²SCAN": 1.6e-16, "HISS": 1.1e-15, "r²SCAN": 3.3e-14}, "its_range_among_the_hybrids_in_decades": 2.1, "in_HSE06": {"coupling_eV_per_u½Å": 0.04, "coupling_taken_at": "C_Al–Hf_Al(0)", "Sommerfeld_factor_at_300_K": 10.0, "coefficient_at_300_K_cm³_per_s": 3.7e-07, "cross_section_cm²": {"150 K": 1.8e-14, "450 K": 2.4e-14}, "its_activation_energy_near_300_K_eV": 0.01}}, "hole_capture": {"reaction": "C_Al–Hf_Al(0) + h⁺ → C_Al–Hf_Al(+1)", "centre": "neutral", "energy_released_eV": {"HSE06": 4.53, "DD-r²SCAN": 5.79, "HISS": 5.33, "r²SCAN": 3.69}, "Marcus's_barrier_eV": {"HSE06": 0.36, "DD-r²SCAN": 0.79, "HISS": 0.58, "r²SCAN": 0.13}, "emitted_light_eV": {"HSE06": 2.01, "DD-r²SCAN": 3.02, "HISS": 2.58, "r²SCAN": 1.26}, "its_width_at_0_K_eV": {"HSE06": 0.71, "DD-r²SCAN": 0.75, "HISS": 0.75, "r²SCAN": 0.68}, "absorbed_light_that_frees_the_carrier_eV": {"HSE06": 7.2, "DD-r²SCAN": 8.63, "HISS": 8.14, "r²SCAN": 6.33}, "doubts_on_the_cross_section": "With the coupling at C_Al–Hf_Al(0) instead, HSE06 gives 7.1e-22 cm².", "direct_multiphonon_cross_section_at_300_K_cm²": {"HSE06": 3.7e-20, "DD-r²SCAN": "under 1e-24", "HISS": 1.1e-22, "r²SCAN": 4.9e-17}, "in_HSE06": {"coupling_eV_per_u½Å": 0.022, "coupling_taken_at": "C_Al–Hf_Al(+1)", "Sommerfeld_factor_at_300_K": 1.0, "coefficient_at_300_K_cm³_per_s": 3e-13, "cross_section_cm²": {"150 K": 9.7e-21, "450 K": 1.8e-19}, "its_activation_energy_near_300_K_eV": 0.08}}, "agreement_between_methods": {"the_level_lies": {"in the gap's upper half": "HSE06, DD-r²SCAN, HISS and r²SCAN"}, "the_lower_barrier_on_the_curves_is": {"the electron's": "HSE06, DD-r²SCAN, HISS and r²SCAN"}, "the_electron's_capture_is": {"inverted": "HSE06, DD-r²SCAN, HISS and r²SCAN"}, "the_hole's_capture_is": {"inverted": "HSE06, DD-r²SCAN, HISS and r²SCAN"}, "range_of_λ_among_the_hybrids_as_percent_of_its_mean": 8}, "atoms_in_HSE06": {"orbital_that_takes_the_carrier": "By Löwdin's projections at x = 0.5 and one k-point, which can make like atoms differ, it has 55% on C1 (mostly p), 10% on Hf1 (mostly d), 6% on O1 (mostly p), 6% on O3 (mostly p) and 6% on O2 (mostly p), and 1% on the half of the atoms that is furthest from the defect.", "bonds_and_near_distances_that_change_most_Å_from_+1_to_0": ["C1–Hf1 3.093 → 2.429", "O7–Hf1 2.082 → 2.228", "O9–Hf1 2.082 → 2.228", "O8–Hf1 2.082 → 2.228", "O2–C1 1.390 → 1.496", "O1–C1 1.390 → 1.496"], "columns": "atom | place at x = 0, in Å from the defect's middle | move to x = 1, in Å | moments at x = 0 and 1, in μB | Bader charges likewise", "nearest_atoms": ["C1 | 0.00 0.00 1.55 | 0.00 0.00 -0.34 | 0.55 0.00 | 1.64 0.96", "Hf1 | 0.00 0.00 -1.55 | 0.00 0.00 0.33 | 0.03 0.00 | 2.76 2.66", "O1 | 1.36 -0.06 1.80 | 0.04 -0.02 -0.08 | 0.09 0.00 | -1.43 -1.43", "O2 | -0.74 -1.15 1.80 | -0.04 -0.02 -0.08 | 0.09 0.00 | -1.43 -1.43", "O3 | -0.63 1.21 1.80 | 0.00 0.05 -0.08 | 0.09 0.00 | -1.43 -1.43", "O7 | 1.76 0.12 -2.65 | -0.02 0.02 0.04 | 0.00 0.00 | -1.64 -1.66", "O8 | -0.99 1.46 -2.65 | 0.00 -0.03 0.04 | 0.00 0.00 | -1.64 -1.66", "O9 | -0.77 -1.59 -2.65 | 0.03 0.01 0.04 | 0.00 0.00 | -1.64 -1.66"]}, "curves_in_HSE06": {"columns": "x | Q in u½Å | the cell's energy in eV above its own minimum, of C_Al–Hf_Al(+1) | of C_Al–Hf_Al(0). Brackets mark a point that the curve leaves out, as one charge's electrons are changing their state there or before it, and a dash one that wasn't obtained.", "points": ["-1.34 | -6.61 | 2.600 | –", "-0.93 | -4.60 | 1.361 | (5.424)", "-0.58 | -2.86 | 0.573 | 4.310", "-0.27 | -1.31 | 0.128 | 3.215", "0.00 | 0.00 | 0.000 | 2.273", "0.25 | 1.23 | 0.123 | 1.429", "0.50 | 2.47 | 0.505 | 0.707", "0.75 | 3.70 | 1.163 | 0.197", "1.00 | 4.94 | 2.124 | 0.000", "1.22 | 6.01 | 3.226 | 0.184", "1.38 | 6.84 | 4.270 | 0.631", "1.55 | 7.68 | (5.514) | 1.437", "1.72 | 8.48 | (6.957) | 2.646"]}, "host_crystal": {"primitive_cell_Å": ["-4.7596 0.0000 0.0000", "2.3798 -4.1219 0.0000", "-2.3798 1.3740 4.3321"], "supercell_matrix": [[-2, -3, -1], [0, 2, -1], [3, 0, -1]], "nearest_image_Å": 12.7, "means_over_directions_in_r²SCAN": {"optical_permittivity": 3.1, "static_permittivity": 10.1, "mean_longitudinal_optical_phonon_meV": 108}, "masses_of_one_band_and_valley_in_HSE06": {"electron": {"density_of_states": 0.38, "harmonic_mean": 0.38}, "hole": {"density_of_states": 2.1, "harmonic_mean": 0.9}}}, "notes_on_the_results": {"notes_with_values_in_HSE06_unless_they_name_another_method": ["C_Al–Hf_Al(+1) is never the lowest charge (a negative U), by at least 0.10 eV: +2 and 0 are equal at 4.26 eV from the valence band's edge.", "This C_Al–Hf_Al(0) lies 0.38 eV above the lowest that was found at that charge, and so is metastable. The level between the two charges' lowest states is at 4.15 eV from the valence band's edge."]}, "run_times": ["HSE06 relaxation and search for lower electronic states in our DFT code, 4 runs (190 atoms): 21 to 35 s each on one H100.", "HSE06 in our DFT code: both charges' relaxations, the points of both curves, and the searches for lower electronic states (190 atoms): 174 s on one H100.", "HSE06 relaxation of the perfect supercell, and band edges in the primitive cell, in our DFT code (190 atoms): 22 s on one H200.", "HSE06 electron–phonon couplings with the band edges in our DFT code (190 atoms): 120 s on one H100.", "DD-r²SCAN in our DFT code: both charges' relaxations, the points of both curves, and the searches for lower electronic states (190 atoms): 205 s on one H100.", "DD-r²SCAN relaxation of the perfect supercell, and band edges in the primitive cell, in our DFT code (190 atoms): 14 s on one H200.", "HISS in our DFT code: both charges' relaxations, the points of both curves, and the searches for lower electronic states (190 atoms): 204 s on one H100.", "HISS relaxation of the perfect supercell, and band edges in the primitive cell, in our DFT code (190 atoms): 28 s on one H200.", "r²SCAN in our DFT code: both charges' relaxations, the points of both curves, and the searches for lower electronic states (190 atoms): 577 s on 32 vCPUs (Intel Xeon 6975P-C).", "r²SCAN relaxation of the perfect supercell, and band edges in the primitive cell, in our DFT code (190 atoms): 12 s on 32 vCPUs (AMD EPYC)."]}